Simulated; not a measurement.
{"formula": "ScZrCoZn", "space_group": "F-43m", "property": "magnetic ground state among collinear orders", "method": {"name": "r²SCAN", "program": "dft", "known_error": "On metals of V to Ni other than oxides and halides in our tests, it told rightly whether a magnet has a net moment or is an antiferromagnet in 82 of 96, made strong magnets' net moments 14% too large on average, and gave moments to 13 of 22 that have no magnetic order. Its competing phases and elements may have used any of our builds. Put on one zero, their energies agreed within 0.13 meV per atom in nine of ten, but about one magnetic run in fifty ended in another state."}, "notes": ["The moments are spins alone, and a site's is that within a sphere whose radius is about 0.4 of its atom's shortest bond.", "The polarisation is averaged over about 0.1 eV.", "Moments that are too large can reverse the polarisation's sign, as they do in iron.", "r²SCAN puts the magnetic metals Cr, Fe and Co too low in energy beside many of their compounds, so one that has been made can seem unstable, most of all where that element is among its competing phases.", "In our tests r²SCAN made most magnetic metals' net moments too large, a few by over half. A weak moment can be several times too large, and even a large one may not be real."], "caution": "Some of these results are doubtful; see the notes after them.", "values": {"magnetic_order": "ferromagnetic", "kind_of_order_is_decided_in_this_method": true, "net_moment_μB_per_formula_unit": 0.59, "magnetisation_T": 0.099, "site_moments_μB": {"Sc": -0.26, "Zr": -0.27, "Co": 1.61}, "spin_polarisation_at_fermi_level_percent": 4, "list_of_orders": [{"order": "parallel spins", "energy_meV_per_magnetic_atom": 0}, {"order": "spins opposed in 1/4 of the Co–Co pairs at 4.61 Å and half at 6.52 Å", "energy_meV_per_magnetic_atom": 29}, {"order": "spins opposed in half of the Co–Co pairs at 4.61 Å and all at 6.52 Å", "energy_meV_per_magnetic_atom": 39}, {"order": "spins opposed in 2/3 of the Co–Co pairs at 4.61 Å and 1/3 at 6.52 Å", "energy_meV_per_magnetic_atom": 86}]}, "structure": {"cell": {"a": 6.522}, "sites": [["Sc", "4a", 0, 0, 0], ["Zr", "4b", 0.5, 0.5, 0.5], ["Co", "4c", 0.25, 0.25, 0.25], ["Zn", "4d", 0.75, 0.75, 0.75]], "relaxed_in": "r²SCAN", "starting_structure": "a calculated one from the Alexandria database"}, "ground_state": {"method": "r²SCAN", "program": "dft", "energy_above_hull_meV_per_atom": 55}, "notes_on_the_results": {"notes": ["By their coarse meshes of k-points, the list's energies can be several meV off.", "The opposed moments on Sc and Zr are too small to count in the order's name, and over 0.5 μB they would make it ferrimagnetic.", "This is the lowest state found from six collinear starts. The list's distances and energies, per Co, are from rougher runs with fewer k-points, on the structure relaxed from parallel spins. With the two compared states relaxed and with the full k-points, the best other state of short period (spins opposed in half of the pairs at 4.61 Å and all at 6.52 Å) lies 36 meV per Co higher. An order that turns over less often, as with two layers up and two down, or unevenly, as with one spin in four, lies closer to parallel spins, at +29 meV per Co in the rougher runs, but isn't counted as the best other state. The list leaves out further states, from +100 up."]}}